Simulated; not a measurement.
{"formula": "HfTi3P", "space_group": "Pnma", "property": "orbital make-up of the electronic states", "method": {"name": "r²SCAN, with Löwdin's projections of the states", "program": "our DFT code", "known_error": "In our tests on 61 crystals, our DFT code and VASP agreed within 0.05 eV on a centre and 1 point on a share nine times in ten, but another choice of orbitals often changes a share by 10 to 60% of itself, and typically moves a centre by 0.1 eV, or by 0.3 for an early metal's d and 0.7 for a metal's p."}, "notes": ["Our DFT code projects the states on free atoms' orbitals, made orthogonal by Löwdin's method, and our own script averages over energy, so counts and shares are approximate.", "A shell's centre is the mean energy of the middle 80% of its filled states, over all its element's atoms, and its marks are the means around their 10% and 90% points. Its count includes its share of the bonds, so a formally empty shell has one too.", "Energies are from the Fermi level, and states are counted down to −17 eV. A shell may have gaps between its marks, so its centre is a mean and needn't be a level. Weight in a distant band can pull a mark far out, and the centre too.", "Densities of states are of both spins, and are converged to about 5%, except beside narrow peaks and in dips. Those at the Fermi level are averaged over about 0.1 eV, so beside a steep edge they take in its tail.", "The rest of the states lies in shells that aren't named, such as most elements' outer s, or in no orbital, as between the atoms. Most metals' empty p shells aren't projected on, so their neighbours' counts and shares take in part of that weight.", "These states are calculated without spin–orbit coupling, which would split Hf 5d.", "The remaining notes are on the crystal's structure and ground state.", "r²SCAN can give a metal moments that are too large, or that the real one lacks, and can choose the wrong order."], "caution": "The crystal's structure or ground state is in some doubt; see the notes after the results.", "structure": {"cell": {"a": 8.522, "b": 3.43, "c": 11.638}, "sites": [["Hf", "4c", 0.1692, 0.25, 0.0116], ["Ti", "4c", 0.0643, 0.25, 0.4181], ["Ti", "4c", 0.3398, 0.25, 0.2918], ["Ti", "4c", 0.411, 0.25, 0.7252], ["P", "4c", 0.1431, 0.25, 0.6299]], "relaxed_in": "r²SCAN", "starting_structure": "a calculated one from the Alexandria database"}, "values": {"filled_shells": {"Hf 5d": {"electrons_per_atom": 3.1, "centre_eV": -1.56, "lower_mark_eV": -4.8, "upper_mark_eV": -0.4}, "Ti 3d": {"electrons_per_atom": 3.0, "centre_eV": -1.35, "lower_mark_eV": -4.1, "upper_mark_eV": -0.3}, "P 3p": {"electrons_per_atom": 3.9, "centre_eV": -4.36, "lower_mark_eV": -5.7, "upper_mark_eV": -2.1}}, "states_at_the_fermi_level_per_eV_per_atom": 0.78, "mean_states_per_eV_per_atom_in_ranges_from_the_fermi_level": {"−1.5 to 0 eV": 1.13, "−0.3 to 0 eV": 0.86, "0 to 0.3 eV": 0.82, "0 to 1.5 eV": 0.79}, "shares_at_the_fermi_level_percent": {"Ti 3d": 71, "Hf 5d": 19, "P 3p": 2, "the rest": 9}, "states_at_the_fermi_level_per_eV_per_atom_of_its_element": {"Hf 5d": 0.72, "Ti 3d": 0.92, "P 3p": 0.065}}, "ground_state": {"method": "r²SCAN", "program": "our DFT code", "energy_above_hull_meV_per_atom": 70, "magnetic_order": "antiferromagnetic"}, "notes_on_the_results": {"notes": ["Within 1.5 eV of the Fermi level the density of states, per eV and atom and averaged over about 0.1 eV, is highest (1.51) at −0.75 eV. It stays above half of that from −1.83 to +0.78 eV, which reaches beyond those 1.5 eV. Within 1.5 eV of the Fermi level it is lowest (0.62) at +1.00 eV.", "The remaining notes are on the crystal's structure and ground state.", "A non-collinear magnetic order, of which none was calculated, is likely to be lower."]}, "run_times": {"this_property": ["Our DFT code, r²SCAN single point with density of states (40 atoms, 72 k-points, 480-point k-mesh for the density of states, spin-polarised): 11 min on 16 vCPUs (Intel Xeon)."]}}